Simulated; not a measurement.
{"formula": "Rb2ScNpTe4", "space_group": "P2/m", "property": "refractive index and optical absorption", "method": {"name": "r²SCAN+rVV10 by independent particles, moved to HSE06's gap, without excitons, local fields, phonons or spin–orbit coupling", "program": "dft", "known_error": "In our test on PbTe, whose gap spin–orbit coupling nearly closes, this method falsely made it a solar cell of 28% efficiency."}, "notes": ["Spin–orbit coupling, which is left out, splits a partly filled f shell, and may change the gap and this spectrum markedly.", "The onsets share the error of HSE06's gap. We have no test on such magnets, and in our tests on four magnetic dioxides of actinides HSE06 missed the measured gap by 0.3 eV on average.", "The remaining notes are on the crystal's structure and ground state.", "A partly filled 5f shell has several states in r²SCAN, and a calculation can end in one that is up to 0.1 eV per atom above the lowest, with another gap and another ranking of the magnetic orders.", "The ground state's moments on neptunium are the spins alone, without the orbital moments that spin–orbit coupling brings. The real moments on neptunium, and their order, may be quite different, or they may vanish.", "The ground state's two gaps alone don't show whether spin–orbit coupling has inverted the bands.", "With moments on an open 5f shell, the gap in r²SCAN+rVV10 was typically one to two thirds of HSE06's in our tests, both without spin–orbit coupling, which may narrow them.", "With spin–orbit coupling a gap in r²SCAN+rVV10 is usually too narrow, unless the bands are inverted, so it needn't be nearer the real one than the gap without.", "r²SCAN+rVV10 can choose the wrong magnetic order, or give one to a crystal that really has none."], "caution": "Some of these results are doubtful; see the notes after them.", "values": {"refractive_index_at_long_wavelengths": 2.57, "electronic_permittivity": 6.62, "refractive_index_at_589_nm": 3.19, "refractive_index_at_589_nm_by_polarisation": {"perpendicular to the ab plane": 2.64, "along b": 3.51, "along a": 3.42}, "birefringence_at_long_wavelengths": 0.335, "birefringence_at_589_nm": 0.87, "abbe_number": null, "onset_of_direct_absorption_at_1_per_μm_eV": 1.43, "onset_above_band_gap_eV": 0.02, "onset_of_direct_absorption_at_10_per_μm_eV": 2.08, "direct_absorption_at_589_nm_per_μm": 12, "efficiency_of_an_ideal_solar_cell_0.5_μm_thick_by_direct_absorption_percent": 27.4}, "structure": {"cell": {"a": 7.727, "b": 4.456, "c": 8.809, "beta": 106.99}, "sites": [["Rb", "1a", 0, 0, 0], ["Rb", "1e", 0.5, 0.5, 0], ["Sc", "1f", 0, 0.5, 0.5], ["Np", "1g", 0.5, 0, 0.5], ["Te", "2m", 0.2168, 0, 0.6951], ["Te", "2n", 0.2501, 0.5, 0.2979]], "relaxed_in": "r²SCAN+rVV10", "starting_structure": "a calculated one from the Alexandria database"}, "ground_state": {"method": "r²SCAN+rVV10", "program": "dft", "energy_above_hull_meV_per_atom": 18, "magnetic_order": "antiferromagnetic"}, "notes_on_the_results": {"notes": ["Spin–orbit coupling takes much of r²SCAN+rVV10's gap, so this spectrum, which lacks it, may be far from the real one.", "Every transition is moved up by 0.74 eV, which makes the least direct gap 1.40 eV, as in HSE06. That is also its band gap.", "The transition across r²SCAN+rVV10's least direct gap is weak: its Kane energy 2|p|²/m is 0.24 eV, as a mean over polarisations. The first transition at that point whose mean Kane energy is 1 eV or more lies 0.54 eV higher.", "Some polarisation reaches 1 per μm at 1.40 eV, and at 2.05 eV all of them do, a spread of 0.64 eV. The first polarisation lies along b and the last along c, 90° apart. In between, the strongest absorption falls back to 0.77 per μm, at 1.86 eV.", "Up to 8 eV, the mean ε₂, smoothed by 0.1 eV, has 5 peaks, of which the lowest in energy and the most prominent are 0.51 at 1.6 eV, 3.9 at 2.3 eV, 7.4 at 3.3 eV and 7.0 at 7.1 eV.", "Light of 589 nm lies above the direct gap, so the index there is the real part of a complex one, which we haven't tested and which can change fast with the wavelength. The mean index doesn't rise from 656 nm to 486, where it is 3.02 and 2.51, so it has no Abbe number.", "Sunlight (AM1.5G) offers 32.7 mA/cm² above the band gap of 1.40 eV, of which a film 500 nm thick on a mirror, with no reflection at its front, absorbs 27.0. With only the radiative loss of a perfect absorber with that gap, a film's efficiency would be 27.4%. That is as uncertain as the absorption near the edge.", "The shift exceeds the gap that it corrects, so the strength of the absorption near the edge is uncertain. Where that absorption is strong, the index is uncertain too, even at long wavelengths. In a magnet one shift for all transitions is crude, and those within an ion's own shell, which colour many such crystals, are missing. With Np, spin–orbit coupling could lower the edge by anything from almost nothing to about 1.2 eV, and no value from this spectrum is corrected for that. If p, d or f levels of Np and Te form a band edge, spin–orbit coupling mixes them, which can brighten a weak or forbidden transition, though not one that parity forbids, and can shrink the spread between polarisations. r²SCAN+rVV10 misplaces the f levels of Np, so the transitions from or to them are unreliable."]}, "run_times": {"this_property": ["HSE06 single point with band energies, 2 runs (16 atoms, 18 k-points, bands at 6 k-points, spin-polarised): 20 to 26 min each on 32 vCPUs (Intel Xeon).", "PBEsol+U single point, 3 runs (16 atoms, 6 k-points, spin-polarised): 20 s to 7.3 min each on 4 vCPUs (Intel Xeon), summing to 9.3 min.", "PBEsol+U search for the lowest filling of the orbitals (16 atoms, 6 k-points, spin-polarised, light settings): 3.7 min on 4 vCPUs (Intel Xeon).", "r²SCAN+rVV10 single point with independent-particle optics (16 atoms, 72 k-points, 133 empty bands, k·p interpolation between the k-points, spin-polarised): 32 min on 32 vCPUs (Intel Xeon).", "r²SCAN+rVV10 single point with independent-particle optics (16 atoms, 72 k-points, 1 k-point for the optics, 62 empty bands, spin-polarised): 5.1 min on 16 vCPUs (Intel Xeon).", "Together these used 44 vCPU-hours."]}}